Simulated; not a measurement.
{"formula": "Sc4Pt3Zn", "space_group": "R-3m", "property": "surface energy and work function", "of": {"face": "(0 0 0 1)", "terminations": ["Pt, with Sc at 0.78 Å beneath it as cut", "Sc, with Pt at 0.91 Å beneath it as cut"]}, "method": {"name": "r²SCAN on a slab", "program": "dft", "known_error": "In our r²SCAN tests, work functions were 0.2 eV too low on average and up to 0.7 (37 faces of 16 crystals), and five elements' mean surface energies within 21% of measurement; compounds' are untested."}, "notes": ["The surface stress is rough: in our test on one face of a metal, it went from 0.8 to 1.9 N/m with the mesh and the thickness.", "The cut breaks 26.7 Sc–Pt (2.81 to 2.94 Å), 16.0 Sc–Sc (3.29 Å) and 5.3 Sc–Zn (2.90 Å) bonds per nm², for the two new faces together.", "The slab's two sides differ, so its energy and stress are their means, and any pair of numbers is in the order of the terminations.", "The slab is bare and stoichiometric. A learned potential (PET-OMat) chose its cut and starting positions, from which r²SCAN relaxed it, with its middle held. A reconstruction may have been missed, and no other thickness was tried.", "The values leave out spin–orbit coupling."], "structure": {"cell": {"a": 4.652, "c": 22.886}, "sites": [["Sc", "6c", 0, 0, 0.123], ["Sc", "6c", 0, 0, 0.3732], ["Pt", "3a", 0, 0, 0], ["Pt", "6c", 0, 0, 0.2447], ["Zn", "3b", 0, 0, 0.5]], "relaxed_in": "r²SCAN", "starting_structure": "a calculated one from the Alexandria database", "slab": {"atoms": 16, "thickness_A": 15.3, "surface_cell": {"a": 4.65, "b": 4.65, "gamma": 120.0}}}, "values": {"mean_surface_energy_J_per_m2": 1.36, "work_function_eV": [3.83, 2.66], "mean_tensile_surface_stress_averaged_over_directions_N_per_m": 1.4, "outer_atoms_move_out_from_slab_middle_A": [{"Pt": -0.35}, {"Sc": -0.09}]}, "ground_state": {"method": "r²SCAN", "program": "dft", "energy_above_hull_meV_per_atom": 8, "magnetic_order": "none"}, "notes_on_the_results": {"notes": ["Another cut of this face gives 1.45 J/m²."]}, "run_times": {"this_property": ["The learned potential PET-OMat, first guess at the structure, which DFT may not use (8 atoms): 7 s on 4 vCPUs (Intel Xeon).", "The learned potential PET-OMat, screening and relaxations of candidate slabs, 3 runs (at most 112 atoms): from 41 s (1 face) to 2.4 min (15 faces) on 16 vCPUs, summing to 4.0 min.", "r²SCAN relaxation in a fixed cell, 5 runs (cell with vacuum): from 15 s (16 atoms, 64 k-points, 6 steps) to 95 s (48 atoms, 20 k-points, 5 steps) on 16 vCPUs, summing to 4.4 min.", "r²SCAN single point, 5 runs: from 44 s (16 atoms, 144 k-points, cell with vacuum) to 3.7 min (40 atoms, 49 k-points, cell with vacuum) on 4 vCPUs (Intel Xeon), summing to 9.9 min.", "r²SCAN single point, 5 runs: from 38 s (32 atoms, 84 k-points, cell with vacuum) to 2.4 min (16 atoms, 756 k-points) on 16 vCPUs, summing to 5.9 min.", "Together these used 4.5 vCPU-hours.", "These runs were for 5 cuts of its faces together."]}}